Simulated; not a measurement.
{"formula": "Y2Mo3O12", "space_group": "Pba2", "property": "point defect", "of": {"defect": "O vacancy", "site_is_one_of": [["O", "4c", 0.0065, 0.3726, 0.4284], ["O", "4c", 0.0224, 0.1951, 0.2166], ["O", "4c", 0.1188, 0.1168, 0.4566], ["O", "4c", 0.1141, 0.3854, 0.0278], ["O", "4c", 0.122, 0.8291, 0.8306], ["O", "4c", 0.1279, 0.9945, 0.0476], ["O", "4c", 0.1446, 0.1807, 0.837], ["O", "4c", 0.1546, 0.665, 0.0419], ["O", "4c", 0.1589, 0.8475, 0.4185], ["O", "4c", 0.1695, 0.6421, 0.6363], ["O", "4c", 0.1823, 0.3746, 0.6427], ["O", "4c", 0.1921, 0.5105, 0.2583]]}, "method": {"name": "DD-RSH-CAM supercell at one k-point, with the atoms held where r²SCAN left them after a search in PBEsol, and corrected for its size", "program": "VASP 6.6.1, with our DFT code for the band gap and the permittivities, and pydefect 0.10.1 for the correction", "known_error": "Seven anion vacancies' levels were 0.2 eV from measured ones on average."}, "notes": ["VASP then ran DD-RSH-CAM on three of the defect's structures and on the perfect cell, with the atoms held. Those are the states that were stable in r²SCAN or might become so, and the hybrid hasn't tested any other charge. The valence-band top is the perfect cell's highest level, moved by r²SCAN's step from its k-point to the true top, and the gap of 7.0 eV is DD-RSH-CAM's by our DFT code. DD-RSH-CAM's share of exact exchange falls from 100% at short range to 31% at long range, which is the inverse of the crystal's electronic permittivity, and is half way between at 0.4 Å. Where a band edge is made of d levels whose shell isn't full, DD-RSH-CAM's gap can be far too wide: by 1 to 3 eV in the monoxides from MnO to NiO (Liu et al., 2020, J. Phys.: Condens. Matter 32, 015502). In our tests it is 0.7 eV too wide in TiO₂, whose shell is empty, and in LiCoO₂, whose cobalt has no moment, it is 6.5 eV where HSE06 gives 4.2.", "The remaining notes are on the crystal's structure and ground state.", "A real form can lie above another if it is made at high pressure or temperature. DFT can also misrank two forms, as r²SCAN puts rutile above anatase, and hcp Co above bcc.", "In a wide-gap oxide of Ti, V, Nb, Ta, Mo or W, the gap in r²SCAN is typically 0 to 15% below the measured edge of absorption, by our tests."], "caution": "Some of these results are doubtful; see the notes after them.", "structure": {"cell": {"a": 10.319, "b": 10.353, "c": 10.601}, "sites": [["Y", "4c", 0.0067, 0.1876, 0], ["Y", "4c", 0.1878, 0.5038, 0.4744], ["Mo", "4c", 0.0026, 0.7937, 0.38], ["Mo", "4c", 0.205, 0.5119, 0.0936], ["Mo", "4c", 0.2422, 0.7563, 0.7368], ["O", "4c", 0.0065, 0.3726, 0.4284], ["O", "4c", 0.0224, 0.1951, 0.2166], ["O", "4c", 0.1188, 0.1168, 0.4566], ["O", "4c", 0.1141, 0.3854, 0.0278], ["O", "4c", 0.122, 0.8291, 0.8306], ["O", "4c", 0.1279, 0.9945, 0.0476], ["O", "4c", 0.1446, 0.1807, 0.837], ["O", "4c", 0.1546, 0.665, 0.0419], ["O", "4c", 0.1589, 0.8475, 0.4185], ["O", "4c", 0.1695, 0.6421, 0.6363], ["O", "4c", 0.1823, 0.3746, 0.6427], ["O", "4c", 0.1921, 0.5105, 0.2583]], "relaxed_in": "r²SCAN", "starting_structure": "a measured one from the Crystallography Open Database"}, "values": {"host_band_gap_eV": 7.02, "stable_charges": [2, 1, 0], "further_charges_may_be_stable": true, "transition_levels": [{"charges": "+2/+1", "above_valence_band_eV": 3.68, "below_conduction_band_eV": 3.34}, {"charges": "+1/0", "above_valence_band_eV": 5.69, "below_conduction_band_eV": 1.33}]}, "ground_state": {"method": "r²SCAN", "program": "our DFT code", "energy_above_hull_meV_per_atom": 7, "magnetic_order": "none"}, "notes_on_the_results": {"notes": ["Charges from +2 to 0 were calculated, in a supercell of 68 atoms whose images lie 10.3 Å apart. There, at one mean-value k-point, away from Γ, VASP relaxed eight defect structures with PBEsol, and then, with r²SCAN, the best at each charge that the defect held. A relaxation stops, often at its first step in the second functional, once it is predicted to gain under 4 meV more in the first or 8 meV in the second, and that gain is counted. One that runs out of steps may have up to 50 meV left. The size correction (after Kumagai and Oba) uses a static permittivity of 8.2 to 8.4 by axis. Of the twelve sites that O has, only three were calculated.", "As the Fermi level rises through the gap, the defect's charge goes from +2 to +1, then 0. (+2/+1) lies 3.68 eV above the valence-band top and 3.34 eV below the conduction-band bottom. (+1/0) lies 5.69 eV above the valence-band top and 1.33 eV below the conduction-band bottom. No negative state was found to be stable in the gap.", "Counting from the valence-band top, the study from r²SCAN's energies, in HSE06's gap of 5.0 eV, has (+2/+1) at 2.90 eV; (+1/0) at 4.19 eV. That puts (+2/+1) 2.13 eV and (+1/0) 0.84 eV below HSE06's conduction-band bottom.", "At a charge of +2, one O atom nearby moves 2.6 Å, into the empty site (so that the vacancy is then on that atom's site), and then has 1 Mo at 1.74 Å. At a charge of +1, with one unpaired electron and 81% of the atoms' spin on one Mo, one O atom nearby moves 2.9 Å, into the empty site (so that the vacancy is then on that atom's site), and then has 1 Mo at 1.84 Å and 2 Y at 2.31 to 2.37 Å. At a charge of 0, its nearest Mo (at first 1.80 Å away) moves about 0.1 Å outwards.", "At a charge of +2, DD-RSH-CAM leaves a force of 1.6 eV/Å, net of any in the perfect cell, on an atom, so that state might gain up to some tenths of an eV by relaxing.", "It didn't settle on every site, so a lower one may have been missed. No run was made at a negative charge, since the search stops where PBEsol shows no level of the defect's own for more electrons, so such a state isn't ruled out.", "At a charge of +2 and +1 the vacancy has moved from the site that is named to a neighbouring one, which may be of another kind. Only the nearest neighbours are listed, so longer bonds may be left out.", "The remaining notes are on the crystal's structure and ground state.", "The crystal lies 7 meV per atom above another structure of this formula, one built by analogy with a form of Sm₂Mo₃O₁₂, in space group C2/c."]}, "run_times": {"this_property": ["Our DFT code, r²SCAN DFPT permittivity and Born charges with their ground state (68 atoms, 3×3×3 k-mesh, further k-points of its own for the field's response): 4.9 min on 16 vCPUs (Intel Xeon).", "Our DFT code, RPA@r²SCAN dielectric matrix at one q-point with its ground state (68 atoms, 1 k-point, 4,724 empty bands, 100 eV screening cutoff): 15 min on 16 vCPUs (Intel Xeon).", "Our DFT code, DD-RSH-CAM single point (68 atoms, 4 k-points): 5.1 min on 32 vCPUs (AMD EPYC).", "Our DFT code, DD-RSH-CAM's screened stand-in single point with band energies (68 atoms, 4 k-points, bands at 2 k-points): 4.9 min on 32 vCPUs (AMD EPYC).", "Our DFT code, r²SCAN single point (68 atoms, 3×3×3 k-mesh): 26 s on 16 vCPUs (AMD EPYC).", "Our DFT code, HSE06 single point with band energies (68 atoms, 4 k-points, bands at 2 k-points): 5.6 min on 32 vCPUs (AMD EPYC).", "Our DFT code, r²SCAN single point with band energies (68 atoms, 3×3×3 k-mesh, bands at 4 k-points): 28 s on 16 vCPUs (AMD EPYC).", "Our DFT code, r²SCAN DFPT Γ-point phonons, permittivity and Born charges with their ground state (68 atoms, 3×3×3 k-mesh, further k-points of its own for the field's response): 20 min on 16 vCPUs (AMD EPYC).", "pydefect, finite-size charge corrections, 10 runs: 2 to 4 s each on 4 vCPUs, summing to 29 s.", "Its runs, timed or not, include those on the perfect crystal, and the semilocal search for the defect's structures."]}}